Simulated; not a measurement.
{"material": "amorphous HfAl₂O₅", "defect": "F in place of O", "method": "These results are calculated by density functional theory, in the hybrid HSE06 unless a key names another functional. The film is modelled by 6 periodic cells, with no surface, which were chosen from 8 for a low energy and a wide gap. First the learned potential PET-MAD-S 1.6 quenched them from the melt at about 70 K/ps, with springs to keep hot anions from pairing. r²SCAN then aged each by keeping whichever of over 100 local disturbances lowered it, and r²SCAN+rVV10 relaxed it to zero stress. Plain r²SCAN then relaxed its atoms once more. Each site is a random O atom of a cell. The film only relaxes about the defect, and isn't melted or annealed with it, so an impurity that was there during growth may be bonded otherwise. Our plane-wave PAW DFT code relaxed each charge at fixed volume and spin, first in r²SCAN (500 eV) from distorted starts and from the neighbouring charges' structures, and then in HSE06 (450 eV) from the best of those, at the k-point (¼, ¼, ¼), with Γ too for the band edges. Spin–orbit coupling and zero-point motion are left out. Charged cells have Kumagai and Oba's correction, and vertical levels that of Gake et al., both in our own code, with the film's dielectric constants from perturbation theory in r²SCAN, at Γ in one to three of its cells.", "known_error": "In our tests, mostly on vacancies, H and main-group guests in oxides and nitrides, a site's thermodynamic level in HSE06 moved by 0.05 eV in VASP at the same structures (root mean square), by 0.2 in a cell four times as large, and by 0.2 with 60% more starts, which moved a mean of six sites by 0.1. Most hardly moved, and a few by 1 eV or more. Those starts moved HSE06's vertical levels by 0.4 eV, and formation energies in both HSE06 and r²SCAN by 0.2, apart from two sites in Si₃N₄. Where we compared them, HSE06's gaps of such cells lay from about 1.5 eV under measured ones (SiO₂ and AlN) to about 1 over (Nb₂O₅), so whether a level near an edge is in a real film's gap isn't settled.", "check_against_measurements": "In HSE06, eleven vertical levels in amorphous oxides were 0.9 eV from measured absorption, photoemission and detrapping energies (root mean square), which misses our bar of 0.6, though an absorption also has the attraction that these leave out. The error in a change was 1.2 eV, against 2.1 for predicting none. HSE06's thermodynamic levels in two silicate glasses failed against redox potentials in melts: under 80% of pairs were in order, and changes were worse than predicting none. A melt compensates each charge and these cells don't, and the errors follow the defect's charge, by about 1 eV for each unit.", "definitions": "A level is the Fermi level at which two relaxed charges are equal in energy, whatever barrier lies between them. A vertical level keeps the atoms of its first charge, and has no attraction between electron and hole. Each method's edges are its own highest filled and lowest empty levels of the same cell with nothing added. They can be tail states, and they and the film's own traps can lie on the miscoordinated atoms that a fast quench leaves. U is the level at which a charge gains an electron less that at which it loses one. It is given only at sites where every carrier is on or beside the defect, so its mean needn't be the difference of the mean levels. A carrier counts as spread if under about half of it lies in a sphere of 15 atoms' volume. So small a cell can't hold a shallow, hydrogen-like state. A state with no unpaired electron is spin-restricted. Each method has its own state of each charge, which is the lowest that it found, except that one with a spread carrier has to be 0.7 eV lower to count, and one with a carrier trapped elsewhere 0.5 eV. Charges that weren't tried can be lower, as the film itself can trap further carriers. A bond is any contact within 0.45 Å of the covalent radii's sum that no third atom bridges at over 80°. Formation energies have the Fermi level at the method's own valence edge, and exchange atoms with F₂ molecules and O₂ molecules. They leave out what the glass itself gained, where undoing the defect shows a gain.", "charges_tried": ["+1", "0", "−1"], "sites": 6, "levels": [{"charges": "+1/0", "above_valence_edge_in_hse06_ev": {"mean": 5.08, "standard_deviation": 0.34, "sites": 6}, "below_conduction_edge_in_hse06_ev": {"mean": 0.65, "standard_deviation": 0.34, "sites": 6}, "above_valence_edge_by_site_in_hse06_ev": [4.85, 5.54, 5.04, 4.58, 5.27, 5.23], "above_valence_edge_where_all_carriers_are_on_or_beside_the_defect_in_hse06_ev": {"mean": 5.27, "standard_deviation": 0.25, "sites": 3}, "above_valence_edge_in_r2scan_ev": {"mean": 4.2, "standard_deviation": 0.34, "sites": 6}, "notes_on_hse06": ["At 3 of the 6 sites a carrier lies mainly on the film's atoms beyond the defect's first neighbours at charge 0, in a trap that the film has anyway or that the defect made.", "At 3 of the 6 sites the spin changes on the atoms beside the F, and hardly on the F itself."]}, {"charges": "0/−1", "above_valence_edge_in_hse06_ev": {"mean": 4.63, "standard_deviation": 0.6, "sites": 6}, "below_conduction_edge_in_hse06_ev": {"mean": 1.1, "standard_deviation": 0.66, "sites": 6}, "above_valence_edge_by_site_in_hse06_ev": [4.12, 4.3, 5.38, 4.98, 5.09, 3.88], "above_valence_edge_where_all_carriers_are_on_or_beside_the_defect_in_hse06_ev": {"mean": 5.38, "sites": 1}, "above_valence_edge_in_r2scan_ev": {"mean": 3.86, "standard_deviation": 0.6, "sites": 6}, "notes_on_hse06": ["At 2 of the 6 sites a carrier lies mainly on the film's atoms beyond the defect's first neighbours at charge −1, in a trap that the film has anyway or that the defect made.", "At 2 of the 6 sites a carrier lies mainly on the film's atoms beyond the defect's first neighbours at charge 0, in a trap that the film has anyway or that the defect made.", "At 1 of the 6 sites a carrier lies mainly on the film's atoms beyond the defect's first neighbours at charge 0 and −1, in a trap that the film has anyway or that the defect made.", "At 1 of the 6 sites the spin changes on the atoms beside the F, and hardly on the F itself."]}, {"charges": "+1/−1", "above_valence_edge_in_hse06_ev": {"mean": 4.86, "standard_deviation": 0.31, "sites": 6}, "below_conduction_edge_in_hse06_ev": {"mean": 0.88, "standard_deviation": 0.36, "sites": 6}, "above_valence_edge_by_site_in_hse06_ev": [4.49, 4.92, 5.21, 4.78, 5.18, 4.55], "above_valence_edge_where_all_carriers_are_on_or_beside_the_defect_in_hse06_ev": {"mean": 5.06, "standard_deviation": 0.24, "sites": 3}, "above_valence_edge_in_r2scan_ev": {"mean": 4.03, "standard_deviation": 0.31, "sites": 6}, "notes_on_hse06": ["At 3 of the 6 sites a carrier lies mainly on the film's atoms beyond the defect's first neighbours at charge −1, in a trap that the film has anyway or that the defect made."]}], "vertical_levels": [{"from_charge": "0", "to_charge": "+1", "above_valence_edge_in_hse06_ev": {"mean": 2.99, "standard_deviation": 1.16, "sites": 3}, "below_conduction_edge_in_hse06_ev": {"mean": 2.72, "standard_deviation": 0.98, "sites": 3}, "above_valence_edge_by_site_in_hse06_ev": [null, 3.82, 3.48, null, null, 1.66], "notes_on_hse06": ["At 3 of the 6 sites there is no value, as a carrier lay away from the defect, the orbital nearest the gap wasn't the defect's, the changed state wasn't found on it, or a calculation failed. The mean leaves such sites out."]}, {"from_charge": "0", "to_charge": "−1", "above_valence_edge_in_hse06_ev": {"mean": 5.39, "sites": 1}, "below_conduction_edge_in_hse06_ev": {"mean": 0.12, "sites": 1}, "above_valence_edge_by_site_in_hse06_ev": [null, null, null, null, null, 5.39], "notes_on_hse06": ["At 5 of the 6 sites there is no value, as a carrier lay away from the defect, the orbital nearest the gap wasn't the defect's, the changed state wasn't found on it, or a calculation failed. The mean leaves such sites out."]}, {"from_charge": "−1", "to_charge": "0", "above_valence_edge_in_hse06_ev": {"mean": 2.53, "sites": 1}, "below_conduction_edge_in_hse06_ev": {"mean": 3.01, "sites": 1}, "above_valence_edge_by_site_in_hse06_ev": [null, null, null, 2.53, null, null], "notes_on_hse06": ["At 5 of the 6 sites there is no value, as a carrier lay away from the defect, the orbital nearest the gap wasn't the defect's, the changed state wasn't found on it, or a calculation failed. The mean leaves such sites out."]}], "u_by_charge_in_hse06_ev": {"0": {"mean": 0.34, "sites": 1}}, "states_in_hse06": [{"charge": "+1", "sites_where_it_is_the_lowest_of_the_charges_tried_somewhere_in_the_gap": 6, "sites_by_unpaired_electrons": {"0": 6}, "bonds_of_the_added_F": {"Hf": {"mean_number": 2.0, "mean_length_angstrom": 2.25}, "Al": {"mean_number": 0.8, "mean_length_angstrom": 1.94}}, "formation_energy_in_hse06_ev": {"mean": -3.34, "standard_deviation": 0.2, "sites": 6}, "formation_energy_in_r2scan_ev": {"mean": -2.46, "standard_deviation": 0.2, "sites": 6}}, {"charge": "0", "sites_by_where_its_carriers_lie": {"some trapped elsewhere in the film": 3, "on or beside the defect": 3}, "sites_where_it_is_the_lowest_of_the_charges_tried_somewhere_in_the_gap": 2, "sites_by_unpaired_electrons": {"1": 6}, "sites_by_element_with_most_spin": {"Hf": 5, "Al": 1}, "the_guests_spin_and_bonds_are_of": "the 3 of these sites with no carrier elsewhere", "spin_on_the_added_F_where_the_state_has_unpaired_electrons": {"mean": 0.07, "standard_deviation": 0.02, "sites": 3}, "bonds_of_the_added_F": {"Hf": {"mean_number": 2.0, "mean_length_angstrom": 2.23}, "Al": {"mean_number": 0.3, "mean_length_angstrom": 1.73}}, "formation_energy_in_hse06_ev": {"mean": 1.75, "standard_deviation": 0.29, "sites": 6}, "formation_energy_in_r2scan_ev": {"mean": 1.74, "standard_deviation": 0.29, "sites": 6}}, {"charge": "−1", "sites_by_where_its_carriers_lie": {"some trapped elsewhere in the film": 3, "on or beside the defect": 3}, "sites_where_it_is_the_lowest_of_the_charges_tried_somewhere_in_the_gap": 6, "sites_by_unpaired_electrons": {"0": 6}, "the_guests_spin_and_bonds_are_of": "the 3 of these sites with no carrier elsewhere", "bonds_of_the_added_F": {"Hf": {"mean_number": 1.7, "mean_length_angstrom": 2.19}, "Al": {"mean_number": 1.0, "mean_length_angstrom": 2.06}}, "formation_energy_in_hse06_ev": {"mean": 6.37, "standard_deviation": 0.58, "sites": 6}, "formation_energy_in_r2scan_ev": {"mean": 5.6, "standard_deviation": 0.58, "sites": 6}}], "film": {"cells": 6, "atoms_in_a_cell": {"Al": 28, "Hf": 14, "O": 70}, "atoms_of_all_its_cells_by_number_of_bonds_in_r2scan": {"Al": {"4": 67, "5": 84, "6": 17}, "Hf": {"5": 4, "6": 35, "7": 39, "8": 6}, "O": {"2": 12, "3": 315, "4": 93}}, "density_in_r2scan_rvv10_g_per_cm3": 5.79, "static_dielectric_constant_in_r2scan": 13.41, "electronic_dielectric_constant_in_r2scan": 3.41, "gap_in_hse06_ev": 5.73, "gap_in_r2scan_ev": 4.59, "cells_found_to_trap_one_hole_stably_with_nothing_added_in_hse06": "6 of 6", "level_of_that_hole_above_valence_edge_in_hse06_ev": {"mean": 0.83, "standard_deviation": 0.22, "sites": 6}, "cells_found_to_trap_one_electron_stably_with_nothing_added_in_hse06": "6 of 6", "level_of_that_electron_above_valence_edge_in_hse06_ev": {"mean": 5.22, "standard_deviation": 0.3, "sites": 6}}, "run_times": ["a batch of r²SCAN relaxations in our DFT code, 80 runs (112 atoms): 14 to 984 s each on 16 vCPUs (AMD EPYC).", "a batch of r²SCAN single points in our DFT code, 6 runs (112 atoms): 10 to 14 s each on 16 vCPUs (AMD EPYC).", "a batch of HSE06 relaxations in our DFT code, 33 runs (2 to 112 atoms): 12 to 1,841 s each on 16 vCPUs (AMD EPYC, Intel Xeon).", "a batch of HSE06 single points in our DFT code, 11 runs (112 atoms): 27 to 242 s each on 16 vCPUs (AMD EPYC)."]}